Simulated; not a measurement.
{"formula": "Sc3Ni7Cu2", "space_group": "R-3m", "property": "Bader charges", "method": {"name": "r²SCAN, with Bader's analysis of the density", "program": "our DFT code", "known_error": "In our tests on over 100 crystals, our DFT code's and VASP's mean charges of an element differed by 0.01 e in the median, and by about 0.3 e at most, in perchlorates, where our DFT code's match a calculation with all the electrons."}, "notes": ["Sites are numbered by element in the order of the structure's list, and are given only where an element's atoms differ by 0.05 e or more.", "A Bader charge is not an oxidation state: in a salt it's usually smaller, and in an alloy it also counts how the atoms share the space.", "Our own script averages the atoms' charges, and gives any maximum of the density on a bond between two like atoms of a non-metal or metalloid to those atoms.", "Electrons between the atoms, as in an electride, count as an atom's unless the density has a maximum there."], "structure": {"cell": {"a": 4.814, "c": 23.486}, "sites": [["Sc", "3a", 0, 0, 0], ["Sc", "6c", 0, 0, 0.1397], ["Ni", "3b", 0, 0, 0.5], ["Ni", "18h", 0.1649, 0.8351, 0.2486], ["Cu", "6c", 0, 0, 0.3339]], "relaxed_in": "r²SCAN", "starting_structure": "a calculated one from the Alexandria database"}, "values": {"mean_charges_e": {"Sc": 1.57, "Ni": -0.58, "Cu": -0.32}, "charges_of_unlike_sites_e": {"Sc1": 1.64, "Sc2": 1.54, "Ni1": -0.64, "Ni2": -0.57}, "mean_basin_volumes_Å3": {"Sc": 10.8, "Ni": 14.1, "Cu": 13.2}}, "ground_state": {"method": "r²SCAN", "program": "our DFT code", "energy_above_hull_meV_per_atom": 9, "magnetic_order": "none"}, "run_times": {"this_property": ["Our DFT code, r²SCAN single point with Bader charges (12 atoms, 700 k-points): 46 s on 4 vCPUs (AMD EPYC)."]}}